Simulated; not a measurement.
{"formula": "ScHfCuGa", "space_group": "F-43m", "property": "a calculation that gave no result", "of": {"calculation": "magnetocrystalline anisotropy", "settings": {"functional": "r2SCAN", "self-consistent": false}}, "method": {"name": "magnetocrystalline anisotropy, for the crystal as relaxed in r²SCAN", "program": "dft"}, "caution": "The crystal's structure or ground state is in some doubt; see the notes after the results.", "structure": {"cell": {"a": 6.552}, "sites": [["Sc", "4a", 0, 0, 0], ["Hf", "4b", 0.5, 0.5, 0.5], ["Cu", "4c", 0.25, 0.25, 0.25], ["Ga", "4d", 0.75, 0.75, 0.75]], "relaxed_in": "r²SCAN", "starting_structure": "a calculated one from the Alexandria database"}, "ground_state": {"method": "r²SCAN", "program": "dft", "energy_above_hull_meV_per_atom": 90, "magnetic_order": "ferromagnetic", "kind_of_order_is_decided_in_this_method": false}, "notes_on_the_results": {"notes": ["No orbital moments are given, since the spins' response to spin–orbit coupling could not be solved. By its cubic symmetry the crystal has no anisotropy of second order.", "The remaining notes are on the crystal's structure and ground state.", "The magnetic order is undecided, since the lowest states are too close to rank with confidence. DFT often gives a metal weak moments that the real one lacks, so this one's may not be real."]}, "run_times": {"this_calculation": ["r²SCAN single point with force-theorem magnetic anisotropy, stopped by an error (4 atoms, 8×8×8 k-mesh, spin-polarised): 25 s on 16 vCPUs (Intel Xeon)."]}}